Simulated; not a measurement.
{"material": "amorphous Al₅₁Y₂₈Si₂₁ oxide", "nominal_atomic_percent": {"Al": 19.58, "O": 61.61, "Si": 8.06, "Y": 10.75}, "how_its_cells_were_made": "The learned potential PET-MAD-S 1.6 cooled 6 melts of about 99 atoms (starting temperature 3800 to 4300 K) at 83 to 96 K/ps, with its pressure corrected to DFT's, to 45% of their starting temperature, and then to 300 K in a few ps. VASP, in r²SCAN+rVV10 without spin, then relaxed each glass's atoms and volume at 0 K. Springs kept the hot anions from pairing. So fast a quench leaves more disorder than a real glass has, and the composition may really crystallise or unmix.", "cell": "Number 6 of 6. One cell's values scatter about the glass's.", "atoms_in_the_cell": {"Al": 19, "O": 61, "Si": 8, "Y": 11}, "structure": {"method": "A learned potential's quench, last relaxed in r²SCAN+rVV10 by our DFT code.", "cubic_cell_side_angstrom": 10.77, "positions_angstrom": {"Al": [[4.02, 2.11, 3.33], [5.75, 7.35, 4.02], [8.5, 1.66, 8.66], [9.04, 1.14, 3.72], [4.76, 1.73, 6.33], [5.71, 2.84, 8.9], [10.62, 8.98, 1.39], [4.0, 10.16, 4.36], [1.7, 8.1, 3.85], [0.87, 10.66, 4.93], [6.42, 10.7, 10.02], [8.61, 0.83, 0.96], [9.09, 5.0, 4.77], [5.34, 8.03, 10.04], [0.16, 6.14, 6.05], [5.29, 3.98, 1.08], [3.03, 6.04, 10.63], [2.28, 7.15, 6.87], [8.45, 3.81, 1.89]], "O": [[3.95, 2.73, 5.08], [9.11, 0.13, 7.98], [2.26, 1.76, 3.27], [4.94, 4.03, 7.58], [2.59, 7.16, 2.64], [4.71, 5.92, 3.72], [2.74, 1.17, 0.79], [9.24, 1.79, 10.31], [6.39, 2.33, 6.09], [8.85, 2.4, 4.87], [4.96, 3.31, 2.64], [2.38, 8.77, 7.37], [10.72, 4.52, 5.37], [2.37, 3.55, 7.25], [6.09, 6.35, 10.07], [3.17, 4.93, 9.31], [4.68, 0.49, 3.19], [9.77, 7.32, 1.07], [7.05, 3.97, 9.14], [0.3, 1.86, 1.33], [9.07, 4.99, 3.04], [7.99, 10.51, 3.93], [7.61, 4.45, 5.54], [8.61, 6.0, 9.91], [8.73, 2.8, 7.41], [6.8, 1.34, 9.0], [7.46, 9.42, 9.39], [7.24, 6.25, 7.72], [1.52, 7.03, 5.25], [9.38, 6.64, 5.4], [0.85, 6.39, 7.64], [10.63, 9.5, 5.75], [3.55, 5.93, 6.77], [2.3, 9.68, 4.38], [3.99, 5.36, 1.25], [0.1, 8.16, 3.12], [4.83, 3.03, 10.43], [5.38, 8.15, 8.09], [1.32, 10.18, 1.88], [9.27, 10.1, 1.43], [5.99, 6.98, 5.7], [0.7, 8.82, 10.55], [6.98, 4.56, 1.32], [3.6, 7.66, 10.31], [2.21, 4.71, 3.26], [8.53, 2.07, 2.24], [1.35, 5.95, 0.29], [4.87, 8.79, 3.81], [2.28, 0.11, 9.06], [1.38, 0.94, 6.24], [0.78, 2.97, 9.69], [6.14, 8.41, 0.85], [7.65, 8.77, 6.83], [7.29, 7.69, 3.26], [9.8, 8.5, 8.34], [4.85, 9.95, 9.94], [6.91, 0.49, 0.8], [9.88, 4.06, 0.82], [4.45, 1.61, 8.06], [10.73, 0.78, 3.77], [4.51, 0.04, 5.9]], "Si": [[1.57, 1.04, 1.95], [3.37, 5.71, 2.77], [7.24, 5.55, 9.2], [6.53, 7.55, 7.11], [3.42, 4.64, 7.76], [8.49, 9.38, 8.16], [7.91, 2.88, 6.05], [10.53, 2.76, 0.09]], "Y": [[2.79, 2.23, 9.59], [1.55, 2.92, 5.31], [10.59, 6.91, 9.7], [0.31, 5.81, 2.14], [5.38, 4.63, 5.49], [9.06, 8.65, 4.55], [4.01, 10.05, 7.89], [7.62, 6.81, 1.11], [6.43, 9.9, 2.49], [0.61, 10.11, 7.81], [2.65, 9.68, 0.13]]}}, "density": {"method": "The volume that VASP's r²SCAN+rVV10 gave after the learned potential's quench.", "known_error": "It was 4% from the measured density (root mean square) in 45 oxide glasses and dense films.", "g_per_cm3": 3.58}, "thermal_conductivity": {"method": "Calculated by the harmonic theory of Allen and Feldman, in r²SCAN+rVV10 without spin, by our plane-wave PAW DFT code. That relaxed the cell's atoms again at its volume, to 0.003 eV/Å, and found its force constants by perturbation theory, at 500 eV and Γ. They were interpolated to 4×4×4 wavevectors, with the long-ranged forces of the Born charges. A mode's diffusivity sums its couplings to the others by the heat flux, and we gave that sum's delta function a Gaussian's standard deviation of 1.4 meV, which is four spacings of the lower half of the modes. The modes have Bose–Einstein statistics, and the structure is frozen at every temperature. Anharmonicity, the long free paths of sound waves, any electrons' heat and a film's interfaces are left out.", "known_error": "It usually reads low, and it failed its check on films. For about 55 bulk oxide glasses at room temperature, it gave a median 0.8 of the measured value, and 0.65 to 1.1 for eight in ten. About a quarter of those were measured as diffusivities, which we multiplied by our own heat capacities. For 19 oxide and nitride films the median was 0.8 too, but that range was 0.5 to 1.6, and it predicted the changes between one laboratory's films no better than assuming none. In–Zn and In–Ga–Zn oxides read 0.45 to 0.75, and no oxide of Hf or Zr could be checked. Other temperatures are nearly unchecked, and the cold values can be much lower still, as Si₃N₄'s was at 100 K.", "at_300_k_w_per_m_k": 0.94, "along_x_y_and_z_at_300_k_w_per_m_k": [0.916, 0.955, 0.949], "by_temperature_w_per_m_k": {"100 K": 0.447, "150 K": 0.635, "200 K": 0.771, "250 K": 0.869, "300 K": 0.94, "400 K": 1.03, "500 K": 1.09, "600 K": 1.12}}, "dielectric_response": {"method": "Perturbation theory in r²SCAN+rVV10 by our DFT code, on a shifted 2×2×2 mesh, with the ions' part from the harmonic modes at Γ. One soft mode can dominate that part in a cell.", "known_error": "These weren't themselves checked against measurements. In 356 oxide cells both constants were a median 2% above those of a method in VASP, whose static constant erred by about 25% against measured oxides. That one was 1.6 to 1.8 times too high for five of nine films with much La or Zr, and only 0.4 to 0.6 of the four highest measured constants, those of Nb₂O₅, SrTa₂O₆, LaLuO₃ and a bismuth borate.", "electronic_dielectric_constant": 2.94, "static_dielectric_constant": 10.3, "mean_born_charges_e": {"Al": 2.71, "O": -1.91, "Si": 3.18, "Y": 3.58}}, "run_times": ["r²SCAN+rVV10 relaxation, perturbation theory with a field and Allen–Feldman sums in our DFT code (99 atoms): 397 s on 16 vCPUs (AMD EPYC)."]}